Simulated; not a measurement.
{"film": "amorphous In–Ga–Zn oxide (In:Ga:Zn = 4:2:3)", "defect": "an oxygen vacancy", "method": "Plane-wave PAW DFT in VASP 6.6.1, with the potentials In_d, Ga_d_GW, Zn, O and H, at 450 eV, in a periodic amorphous cell of about 72 metal atoms, made self-consistent at the one k-point (¼, ¼, ¼). Each run begins with a rough one in PBEsol, which in a charged cell gives a BRMIX warning, as it starts from neutral atoms. Every run is a single point at a structure that r²SCAN relaxed in our DFT code, in a cell that a learned potential had quenched. A defect's structure is a minimum from a search about one site. It needn't be the lowest there, nor its charge the stable one. The cell has one defect for about 100 O, and a uniform background cancels any charge. Its O are matched to the perfect film's by the least movement, which also names any vacant site, and a distance from the defect is from the nearest of that site and its H. r²SCAN and LAK are meta-GGAs, and HSE06 is a screened hybrid. A shift is a core electron's binding energy, as XPS sees it, less its element's mean in the perfect cell. An initial-state shift has no hole, and is that of the depth of r²SCAN's 1s level, for the metals too. A shift with the hole comes from the cost in total energy of taking an electron from one atom's O 1s, In 3d, Ga 2p or Zn 2p shell and out of the cell, while the valence electrons relax, without spin, and the atoms and the other core electrons are held. That cost less the 1s level's depth is set against its mean over eight O, or two atoms of that metal, drawn at random from the perfect cell, and the difference is added to the initial-state shift. A defect's cell is aligned with the perfect one on the levels of the half of the atoms that lie furthest from the defect. The atoms described are any hydroxyl's O, the nearest metal to any H on metal and, where electrons are trapped, the nearby metal or pair of metals whose spheres gain most s electrons in r²SCAN. Beside an H, those must also match the metals that hold the electrons in our DFT code. If that leaves no O or no metal, the most changed one is added, which is that within 4 Å whose 1s level the defect moves most, up or down. In, Ga and Zn count as bonded to O within 2.65, 2.35 and 2.5 Å, and to H within 2.45, 2.2 and 2.25, and H to O within 1.3.", "film's_making": "The film is modelled by 6 cubic, periodic and stoichiometric cells of 168 atoms, with no surface and no hydrogen of their own. A learned potential cooled each from a melt, at 10 K/ps from 1,900 to 700 K, at no pressure. 2 more of this film's cells were dropped for beginning to crystallise. r²SCAN relaxed the cells to zero pressure, though a cube keeps a shear stress of about 1 GPa, and aged them: it put a vacancy (neutral, and +2) or a proton at each O, or a hydride beside each metal atom, relaxed, undid that and relaxed again, and kept any form that was over 0.04 eV lower with no O–O or metal–metal bond. A wider search can still find lower ones. A sputtered or ALD film isn't made so, and its structure may differ.", "known_errors": "An initial-state shift can have the wrong sign beside a defect: in our first 450 or so defects, r²SCAN's hole added 0.4 to 1.0 eV at a hydroxyl, and took 0.3 to 1.0 eV from a metal with trapped electrons, 0.2 ± 0.1 from a hydride's metal and 0.1 ± 0.2 from an O beside a vacancy. Beside a charged defect that was alone, with no free carriers, the shifts would be roughly 0.2 eV higher for each positive charge and lower for each negative one, which can be 100% of them, and that isn't added. The few drawn atoms leave the zero of the shifts with a hole unsure by about 0.04 eV, or 8% of a shift of 0.5 eV. In five defects' cells, a cutoff of 600 eV or four k-points moved r²SCAN's shifts by at most 0.01 eV, or 2% of their mean size. Between gases, such shifts were within about 5% of those of PySCF with all electrons, though each metal had only two or three gases. No larger cell was tried, and no second code has repeated a film.", "lab_check": "Against hydroxyls' measured O 1s shifts in eight crystalline hydroxides and oxyhydroxides, r²SCAN's were 14% (0.16 eV) off on average, mostly too small, which passes our bar of 25%. LAK's and HSE06's were 12% off. In amorphous InGaZnO₄, ZnGa₂O₄ and ZnAl₂O₄, seven separations of O 1s from a metal's line, less the same in that metal's own oxide, were 92% (0.23 eV) off in r²SCAN, which misses that bar, though the sources themselves scatter by 0.1 to 0.3 eV. The shifts of metal–metal bonds in GaSe and InSe had the right sign and were 33% too small, but are too few for a test. No shift at a vacancy or a hydride was checked.", "series": "XPS shifts: oxygen vacancies in amorphous In–Ga–Zn oxide (In:Ga:Zn = 4:2:3)", "cell": {"name": "cell 1, site 120", "atoms_with_no_defect": "In32 Ga16 Zn24 O96", "side_Å": 12.83, "film's_density_g/cm³": 6.04}, "charge": "0", "metals_about_the_vacant_site_in_the_perfect_film": "InGaZn", "atoms_within_4_Å_of_the_defect_or_described_below,_by_their_numbers_in_this_cell,_xyz_in_Å": "the vacant site: 0.00 0.00 0.00; Ga 44: -0.57 -1.41 -0.15; Zn 57: -0.72 0.67 1.30; In 26: -0.19 1.32 -1.58; O 119: 1.24 2.24 -0.43; O 89: 0.70 -2.24 -1.18; O 108: 0.04 -0.19 2.89; O 106: -0.68 -0.17 -2.89; O 135: -0.43 -2.55 1.49; O 93: 2.64 0.01 -1.51; O 82: -2.00 2.20 -0.96; In 0: 2.92 1.18 0.24; O 163: -2.83 0.31 1.49; O 123: -2.05 -2.42 -0.81; O 79: -1.18 2.49 1.85; In 13: 2.69 -1.97 -0.71; Ga 45: -3.25 1.12 -0.18; O 139: 3.31 -0.78 1.11; In 30: 2.27 -0.23 3.02; O 116: -3.68 -0.13 -1.46", "atoms": [{"line": "O 1s of atom 119", "is": "the most changed O within 4 Å", "neighbours_(and_how_many_O_each_metal_has)": "In at 2.05 Å (4 O), In at 2.07 Å (6 O), In at 2.10 Å (5 O)", "from_the_defect_Å": 2.6, "in_the_perfect_film": "In at 2.03 Å (6 O), In at 2.07 Å (5 O), In at 2.08 Å (5 O)", "moved_from_there_Å": 0.36, "initial-state_shift_in_r²SCAN_eV": 0.12, "of_which_the_change_from_the_perfect_film_eV": 0.3, "shift_with_the_hole_eV": {"r²SCAN": -0.06, "LAK": -0.06, "HSE06": -0.03}}, {"line": "Ga 2p of atom 44", "is": "a metal with a share of the trapped electrons", "neighbours": "O at 1.84, 1.90 and 2.01 Å; nearest metal Zn at 2.54 Å", "from_the_defect_Å": 1.53, "in_the_perfect_film": "O at 1.80, 1.81, 1.84 and 1.92 Å; nearest metal In at 2.92 Å", "moved_from_there_Å": 0.37, "s_electrons_gained_in_r²SCAN": 0.1, "initial-state_shift_in_r²SCAN_eV": 0.34, "of_which_the_change_from_the_perfect_film_eV": 0.29, "shift_with_the_hole_eV": {"r²SCAN": -0.21, "LAK": -0.2, "HSE06": -0.22}}], "other_atoms_within_4_Å": {"columns": "the atom (and its neighbours), its distance from the defect in Å, its initial-state shift in r²SCAN, and the change in that from the perfect film, in eV", "rows": ["Zn 57 (3 O, was 4 O) 1.63 0.90 0.94", "In 26 (4 O, was 5 O) 2.07 0.35 0.60", "O 89 (In2Ga) 2.63 -0.04 -0.11", "O 108 (InGa2Zn) 2.89 0.08 0.01", "O 106 (In2Zn) 2.97 0.28 0.20", "O 135 (In2Ga2) 2.98 0.43 -0.13", "O 93 (In3) 3.04 -0.19 0.18", "O 82 (In2Ga) 3.13 -0.11 0.10", "In 0 (5 O) 3.16 0.05 0.07", "O 163 (GaZn3) 3.22 0.29 0.04", "O 123 (InGa2) 3.27 -0.10 -0.20", "O 79 (Zn4) 3.32 -0.42 -0.05", "In 13 (6 O, was 5 O) 3.41 0.08 0.09", "Ga 45 (4 O) 3.45 -0.27 0.07", "O 139 (In4) 3.58 0.33 -0.01", "In 30 (6 O) 3.79 -0.04 -0.01", "O 116 (InGaZn) 3.96 -0.09 0.04"]}, "initial-state_shifts_in_r²SCAN_of_the_cell's_95_O": {"mean_change_from_the_perfect_film_of_the_12_within_4_Å_eV": 0.03, "greatest_eV": {"here": 0.82, "at_the_same_sites_in_the_perfect_film": 0.69}, "number_over_+0.8_eV": {"here": 1, "at_the_same_sites_in_the_perfect_film": 0}}, "mean_seconds_for_one_hole_on_16_vCPUs,_with_the_last_two_starting_from_r²SCAN's_orbitals": {"the start in PBEsol": 206, "r²SCAN": 364, "LAK": 623, "HSE06": 2640}, "run_times": ["r²SCAN ground state, with core levels and field gradients, in VASP, 2 runs (167 to 168 atoms): 425 to 785 s each on 16 vCPUs (Intel Xeon).", "single points with a core hole in r²SCAN, then LAK, then HSE06, in VASP, 2 runs (167 atoms): 3,529 to 4,138 s each on 16 vCPUs (AMD EPYC, Intel Xeon).", "LAK ground state, with core levels and field gradients, in VASP (167 atoms): 699 s on 16 vCPUs (Intel Xeon).", "HSE06 ground state, with core levels and field gradients, in VASP (167 atoms): 2,430 s on 16 vCPUs (AMD EPYC)."]}